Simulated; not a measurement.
{"formula": "NaLiYb2F8", "space_group": "Cmcm", "property": "lattice thermal conductivity", "of": {"temperature_K": 600}, "method": {"name": "the phonons' Boltzmann equation by relaxation times, with three-phonon and isotope scattering but none by spins, and wave-like tunnelling between branches, on forces from r²SCAN", "program": "The DFT code and phono3py 4.13, with our own scripts for the force constants", "known_error": "In our tests near 300 K, some in PBEsol, crystals that were too anharmonic for this method or had imaginary modes came out at 0.3 to 4 times the measured value."}, "notes": ["The forces are those of the ferromagnetic state that was calculated, at 0 K. Heat that the spins carry is left out, and so is their scattering of phonons. That scattering would lower the lattice's part, above all where the spins are disordered. In our test at 300 K, MnF₂, MnO and MnTe, and NiO and Fe₂O₃ with a U, came out at 0.7 to 1.4 times their measured conductivities, but Cr₂O₃ at 3.4 times.", "An element's sites are numbered in the order in which the structure lists them.", "Wavevectors q are in the reciprocal axes of the conventional cell.", "The values leave out spin–orbit coupling.", "The remaining notes are on the crystal's structure and ground state.", "r²SCAN binds trivalent Yb too weakly, by about 0.6 eV for each Yb atom beyond its usual error, and divalent YbCl₂ by 0.4, in our tests against measurement. It also puts Yb's filled 4f levels too high, which narrows the gap of a compound of divalent Yb or closes it.", "Beside the open 4f shell of trivalent Ce, Eu or Yb, the gap in r²SCAN usually opens at the 4f levels, and was 4 to 8 times too narrow in our tests on five oxides.", "With spin–orbit coupling a gap in r²SCAN is usually too narrow, so it needn't be nearer the real one than the gap without.", "r²SCAN can choose the wrong magnetic order, or give one to a crystal that really has none."], "caution": "Some of these results are doubtful; see the notes after them.", "structure": {"cell": {"a": 10.312, "b": 8.193, "c": 6.941}, "sites": [["Na", "4c", 0, 0.3412, 0.25], ["Li", "4a", 0, 0, 0], ["Yb", "8g", 0.1873, 0.7368, 0.25], ["F", "4c", 0, 0.6099, 0.25], ["F", "4c", 0, 0.9141, 0.25], ["F", "8g", 0.2185, 0.4733, 0.25], ["F", "16h", 0.1375, 0.2004, 0.0507]], "relaxed_in": "r²SCAN", "starting_structure": "a measured one from the Crystallography Open Database"}, "values": {"conductivity_W_per_m_K": null}, "ground_state": {"method": "r²SCAN", "program": "dft", "energy_above_hull_meV_per_atom": 15, "magnetic_order": "ferromagnetic", "kind_of_order_is_decided_in_this_method": false}, "notes_on_the_results": {"notes": ["The conductivity isn't settled, since the fitted force constants give imaginary phonons, among them one of 59i cm⁻¹ at q = (0, 2/3, 0) (in the Brillouin zone of Cmcm), moving the atoms mostly along c, with 91% of its kinetic energy on F (54% on F1 and 22% on F3), so the crystal is probably unstable at 0 K in this method.", "With the imaginary modes simply left out, phono3py gives 0.85 W/(m K) at 600 K, as a mean over directions, with principal values from 0.79 to 0.90. That is by relaxation times and tunnelling, and without four-phonon scattering. It may be far off, and counts as no value. In our test in DFT, five real crystals with modes of up to 110i cm⁻¹ came out at 0.3 to 1.9 times their measured conductivities.", "Its harmonic spectrum, by frozen waves, isn't settled, since shifts of the atoms by about 0.003 Å changed the energy or the moments by more than harmonic forces allow. So its stability isn't known, and the same may have spoilt the numbers here.", "The remaining notes are on the crystal's structure and ground state.", "The magnetic order is undecided, since the lowest states are too close to rank with confidence."]}, "run_times": {"this_property": ["Drawing of randomly displaced supercells: 2 s on 4 vCPUs (Intel Xeon).", "r²SCAN single point, 62 runs (spin-polarised): from 27 s (72 atoms, 2×2×2 k-mesh) to 13 min (120 atoms, 18 k-points) on 16 vCPUs, summing to 2.7 h.", "PBEsol+U single point, 4 runs (24 atoms, spin-polarised): from 15 s (3×3×3 k-mesh, light settings) to 82 s (36 k-points) on 4 vCPUs (AMD EPYC), summing to 2.5 min.", "PBEsol+U single point (24 atoms, 144 k-points, spin-polarised): 22 s on 16 vCPUs (AMD EPYC).", "PBEsol+U search for the lowest filling of the orbitals, 2 runs (24 atoms, 3×3×3 k-mesh, spin-polarised, light settings): 15 s to 11 min each on 4 vCPUs.", "PBEsol+U relaxation (24 atoms, 36 k-points, spin-polarised, 5 steps): 40 s on 16 vCPUs (AMD EPYC).", "PBEsol+U single point with band energies, 3 runs (24 atoms, 144 k-points, spin-polarised): from 29 s (bands at 15 k-points) to 34 s (bands at 19 k-points) on 16 vCPUs (AMD EPYC), summing to 97 s.", "PBEsol+U DFPT permittivity and Born charges with their ground state (24 atoms, 36 k-points, spin-polarised): 3.9 min on 16 vCPUs (AMD EPYC).", "phono3py, harmonic phonons, after a fit of force constants to given forces (24 atoms, 350 q-points): 72 s on 16 vCPUs (Intel Xeon).", "phono3py, phonon Boltzmann transport by relaxation times with three-phonon scattering, after a fit of force constants to given forces (24 atoms, 350 q-points): 3.8 min on 16 vCPUs (Intel Xeon).", "Together these used 47 vCPU-hours."]}}